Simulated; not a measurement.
{"formula": "Ni5Pd2Pt2", "space_group": "C2/m", "property": "Bader charges", "method": {"name": "r²SCAN, with Bader's analysis of the density", "program": "our DFT code", "known_error": "In our tests on over 100 crystals, our DFT code's and VASP's mean charges of an element differed by 0.01 e in the median, and by about 0.3 e at most, in perchlorates, where our DFT code's match a calculation with all the electrons."}, "notes": ["A Bader charge is not an oxidation state: in a salt it's usually smaller, and in an alloy it also counts how the atoms share the space.", "Our own script averages the atoms' charges, and gives any maximum of the density on a bond between two like atoms of a non-metal or metalloid to those atoms.", "Electrons between the atoms, as in an electride, count as an atom's unless the density has a maximum there.", "The values leave out spin–orbit coupling.", "The remaining notes are on the crystal's structure and ground state.", "r²SCAN can give a metal moments that are too large, or that the real one lacks, and can choose the wrong order."], "values": {"mean_charges_e": {"Ni": 0.27, "Pd": -0.17, "Pt": -0.51}, "mean_basin_volumes_Å3": {"Ni": 10.5, "Pd": 14.4, "Pt": 16.8}}, "structure": {"cell": {"a": 11.029, "b": 3.752, "c": 5.85, "beta": 108.56}, "sites": [["Ni", "2a", 0, 0, 0], ["Ni", "4i", 0.2187, 0, 0.3163], ["Ni", "4i", 0.3332, 0, 0.0049], ["Pd", "4i", 0.1204, 0, 0.6779], ["Pt", "4i", 0.4374, 0, 0.6784]], "relaxed_in": "r²SCAN", "starting_structure": "a calculated one from the Alexandria database"}, "ground_state": {"method": "r²SCAN", "program": "our DFT code", "energy_above_hull_meV_per_atom": 31, "magnetic_order": "ferromagnetic"}, "run_times": {"this_property": ["Our DFT code, r²SCAN single point with Bader charges (9 atoms, 784 k-points, spin-polarised): 92 s on 16 vCPUs (AMD EPYC)."]}}